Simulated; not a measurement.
{"what": "Modifying a surface, as before an etch: added H, on bare cubic TaN(100)", "coverage": "8 H atoms in the cell, which is 10.4 per nm², or 1 for each (1×1) cell of the unreconstructed face", "series": "The coverage changes, through 1, 2, 4, 6, 8, 12 and 16 in the cell.", "method": "Plane-wave PAW DFT in our DFT code, with a smooth cutoff centred on 570 eV, a shifted 4×4 mesh, a dipole correction, and Gaussian smearing of 0.2 eV, extrapolated to zero. Slabs and gases were relaxed in r²SCAN+rVV10. RPBE and rev-vdW-DF2 are single points on the r²SCAN+rVV10 structures and lattice, and of those only rev-vdW-DF2 has dispersion. The cell keeps the untreated lattice, so a modified layer can be strained. Energies have no zero-point, thermal or spin–orbit terms, and none is a barrier. Each slab's energy had a search for lower electronic states, spin-polarised ones included. Each gas is the lowest of a few shapes, in each functional's own lowest spin, which needn't be the measured ground state.", "starting_surface": "Ta₃₂N₃₂, over 77.0 Å². The slab was cut from the bulk crystal, with 4 atomic layers. The lowest 2 are held at the bulk's places.", "search": "Basin hopping with short anneals, on the learned potentials PET-MAD-XS and PET-MAD-S (1.6), which have no spin, tried 16,489 structures, with the added atoms on the surface, in its bonds and beneath it. From the lowest, 200 more were tried on another learned potential. The lowest structures at a neighbouring coverage (after a further search) and with other added elements were also tried here, first on a learned potential. The structure shown was missed by this coverage's own search, and found by a further search from a neighbouring coverage's lowest. The surface's own atoms could move, but none was added or lost. A structure didn't count if a molecule had come off (but for a hydride that hydrogen bonds hold), if two like added atoms had bonded, if one lay among the held atoms, or if it stood over 6 Å above the starting top. DFT calculated 18 of them and relaxed 3, with PET-MAD-S choosing the optimiser's steps. DFT ranked them without spin, apart from the few that had a search for lower states. The lowest in this cell needn't be the real surface's form, nor one that it can reach.", "known_errors": "This surface's values haven't been checked against measurements. On elemental metals, r²SCAN+rVV10 overbound 14 measured adatoms by a mean 12% of their bonds (0.41 eV), and RPBE erred by 5%. Against nine measured enthalpies of reactions among main-group gases, the bare electronic energies were off by a mean 2% (0.16 eV) in r²SCAN+rVV10, 8% in RPBE, 5% in rev-vdW-DF2 and 2% in HSE06. Against four of tungsten's fluorides, which also lack spin–orbit coupling, r²SCAN+rVV10 overbound by a mean 7% (0.9 eV). Removal energies haven't been checked against measurements, and aren't etch rates. They can jump by several eV between coverages, with how well the hole heals. Of about 1,600 whose remaining atoms another calculation also reached, a fifth were over 10% lower with the rest in its lowest known form. RPBE's removal energies can be far below the others'. In one test each on Si, TiN and HfO₂, relaxing the slabs in RPBE at its own volume raised them by 1, 5 and 19% (up to 0.65 eV), which closed under a fifth of that difference. A second search, twice as hard and from another seed, ended over 0.05 eV a cell above or below the first in 3 of 78 plain overlayers, and in 33 of 76 rebuilt layers. Those 33 differed by a median 3% of the mean reaction energy (0.04 eV), and four by over 10%. On the same structures and one k-point, VASP differed from our DFT code by a mean 0.7% in both 173 reaction energies (0.01 eV) and 100 removal energies (0.03 eV). Lower structures can still have been missed. A rebuilt layer's shift of levels depends on the structure that its search ended in, which all the methods share. In 76 such layers a second search moved it by a mean 22% (0.24 eV) in r²SCAN+rVV10, and by up to 2 eV, with a change of sign. It moved 78 plain overlayers' shifts by a mean 4%, and seven of those by 0.05 to 0.5 eV. We relaxed four structures on this face again in r²SCAN+rVV10, on a slab with two more free layers. That lowered their mean reaction energies by 1 to 6% (0.06 to 0.30 eV), and moved their changes of the work function by at most 8%. The thicker slab needn't be converged either.", "doubts": ["Some of these results are doubtful; see the notes after them."], "lowest_structure_in_r²SCAN+rVV10": "Back bonds broken in the cell: 8. Added atoms that lie beneath a neighbour, other than H on N, O or a halogen: 1. Atoms other than H, N, O, S and halogens that lie over 1.2 Å from the starting places that they best match: 1 Ta (up to 3.8 Å; 1 lifted by over 1.5 Å, and at most 3.8).", "reaction_energies_eV (negative is downhill)": [{"reaction": "1/2 H₂(g) → H(surface)", "mean_from_the_starting_surface": {"r²SCAN+rVV10": -0.36, "RPBE": -0.24, "rev-vdW-DF2": -0.24}, "methods_on_its_sign": "they agree", "mean_from_6_to_8_in_the_cell": {"r²SCAN+rVV10": -0.33, "RPBE": -0.1, "rev-vdW-DF2": -0.25}}, {"reaction": "H(g) → H(surface)", "mean_from_the_starting_surface": {"r²SCAN+rVV10": -2.69, "RPBE": -2.53, "rev-vdW-DF2": -2.67}, "methods_on_its_sign": "they agree"}], "taking_off_an_atom": {"about": "The energy to take one atom of the surface into the gas, alone or with ligands from within 5 Å. PET-MAD-S ranked up to 12 unlike atoms that have enough within that reach, mostly with only their own and the nearest others, and DFT relaxed what the easiest of those left behind. That had no further search, so each value is an upper bound on its reaction's energy in this cell. A lone atom was taken from a modified site. Bonds and moves are net changes, since a like atom can drop into the hole. Only these products were tried.", "from_this_surface": [{"leaves_as": "TaH(g)", "its_unpaired_electrons_in_r²SCAN+rVV10": 4, "energy_eV": {"r²SCAN+rVV10": 8.46, "RPBE": 7.14, "rev-vdW-DF2": 8.62}, "methods_on_the_sign": "they agree", "bonds_cut": {"Ta–N": 5}, "its_ligands": "It had 1 of its 1 ligand already.", "atoms_tried": 9, "largest_move_of_the_rest_Å": 0.26, "doubts": ["Some of these results are doubtful; see the notes after them."], "notes_on_the_results": {"doubts": ["It's magnetic in r²SCAN+rVV10 (0.9 μB over all atoms) but hardly or not at all in RPBE, so that may be r²SCAN's known excess of magnetism."]}}, {"leaves_as": "NH₃(g)", "its_unpaired_electrons_in_r²SCAN+rVV10": 0, "energy_eV": {"r²SCAN+rVV10": 3.08, "RPBE": 1.88, "rev-vdW-DF2": 2.8}, "methods_on_the_sign": "they agree", "bonds_cut": {"Ta–N": 5, "Ta–H": 2, "N–H": 1}, "its_ligands": "It had none of its 3 ligands, and took 3 from other atoms.", "atoms_tried": 8, "largest_move_of_the_rest_Å": 0.84, "doubts": ["Some of these results are doubtful; see the notes after them."], "notes_on_the_results": {"doubts": ["It's magnetic in r²SCAN+rVV10 (1.3 μB over all atoms) but hardly or not at all in RPBE, so that may be r²SCAN's known excess of magnetism."]}}], "from_the_starting_surface": [{"leaves_as": "Ta(g)", "its_unpaired_electrons_in_r²SCAN+rVV10": 3, "energy_eV": {"r²SCAN+rVV10": 9.05, "RPBE": 7.91, "rev-vdW-DF2": 9.18}, "methods_on_the_sign": "they agree", "bonds_cut": {"Ta–N": 5}, "atoms_tried": 1, "largest_move_of_the_rest_Å": 0.29}]}, "the_modified_layer": {"about": "All in r²SCAN+rVV10, as means over each group. For the surface's own atoms, two numbers are the values before and after the modification. Bonds are judged by distance. A back bond joins two of the starting surface's atoms, other than H and terminal groups, and counts as broken once it's 25% longer or another atom has gone into it. ICOHP (more negative for a stronger covalent bond, and not a bond energy) and the bond order ICOBI come from our DFT code's own, still provisional projection, and compare only between bonds of the same elements. Bader's charges are left out where their basins are in doubt. Löwdin's depend on the projection, and show only trends.", "added_atoms": [{"atoms": "3 H, bonded to 2 Ta", "height_over_those_Å": 1.06, "Bader_charge_e": -0.54, "Löwdin_charge_e": -0.24, "H–Ta": {"length_Å": 1.924, "range_Å": [1.9, 1.95], "ICOHP_eV": -2.53, "ICOBI": 0.37}}, {"atoms": "2 H, bonded to 1 Ta", "height_over_those_Å": 1.78, "Bader_charge_e": -0.47, "Löwdin_charge_e": -0.25, "H–Ta": {"length_Å": 1.786, "ICOHP_eV": -4.02, "ICOBI": 0.74}}, {"atoms": "2 H, bonded to 1 N", "height_over_those_Å": 0.41, "Bader_charge_e": 0.39, "Löwdin_charge_e": 0.33, "H–N": {"length_Å": 1.017, "ICOHP_eV": -8.92, "ICOBI": 0.85}}, {"atoms": "1 H, bonded to 4 Ta, with at least one of those over 0.6 Å above it", "height_over_those_Å": -0.57, "Bader_charge_e": -0.59, "Löwdin_charge_e": -0.09, "H–Ta": {"length_Å": 2.089, "range_Å": [1.85, 2.25], "ICOHP_eV": -1.45, "ICOBI": 0.2}}], "lowest_and_highest_added_atom_over_the_starting_top_Å": [-0.41, 2.42], "mean_distance_to_the_nearest_like_added_atom_Å": {"H": 2.43}, "the_surface's_atoms": [{"atoms": "1 lifted N, bonded to 2 H of the added atoms", "rise_Å": 1.97, "Bader_charge_e": [-1.78, -1.35], "change_of_Löwdin_charge_e": 0.0, "back_bonds_an_atom": {"before": 5.0, "kept": 2.0, "broken": 3.0}, "kept_back_bonds": {"to": "Ta", "length_Å": [2.277, 2.173], "ICOHP_eV": [-3.3, -4.17], "ICOBI": [0.457, 0.537]}}, {"atoms": "2 Ta, bonded to 1 H of the added atoms", "rise_Å": 0.2, "Bader_charge_e": [1.9, 2.1], "change_of_Löwdin_charge_e": 0.01, "back_bonds_an_atom": {"before": 5.0, "kept": 5.0}, "kept_back_bonds": {"to": "N", "length_Å": [2.189, 2.208], "ICOHP_eV": [-4.08, -3.77], "ICOBI": [0.57, 0.497]}}, {"atoms": "3 Ta, bonded to 2 H of the added atoms", "rise_Å": 0.08, "Bader_charge_e": [1.9, 1.8], "change_of_Löwdin_charge_e": -0.13, "back_bonds_an_atom": {"before": 5.0, "kept": 4.0, "broken": 1.0, "new": {"Ta": 1.0}}, "kept_back_bonds": {"to": "N", "length_Å": [2.182, 2.207], "ICOHP_eV": [-4.12, -3.81], "ICOBI": [0.576, 0.514]}}, {"atoms": "1 lifted Ta, bonded to 4 H of the added atoms", "rise_Å": 3.76, "Bader_charge_e": [1.66, 1.22], "change_of_Löwdin_charge_e": -0.08, "back_bonds_an_atom": {"before": 6.0, "kept": 1.0, "broken": 5.0, "new": {"Ta": 3.0}}, "kept_back_bonds": {"to": "N", "length_Å": [2.325, 2.137], "ICOHP_eV": [-2.75, -4.44], "ICOBI": [0.391, 0.555]}}], "broken_back_bonds_in_the_cell": 8}, "levels_eV": {"work_function_before_and_after": {"r²SCAN+rVV10": [3.12, 3.78], "RPBE": [2.94, 3.63], "rev-vdW-DF2": [3.52, 4.02]}, "its_change": {"r²SCAN+rVV10": 0.65, "RPBE": 0.69, "rev-vdW-DF2": 0.51}}, "other_structures": {"others_that_r²SCAN+rVV10_relaxed_to_within_0.01_to_0.2_eV_a_cell": 0, "some_with_other_sites_or_bonds (which needn't be the next lowest)": [{"r²SCAN+rVV10_energy_above_this_one_eV_a_cell": 0.45, "added_atoms": "3 H bonded to 1 N; 3 H bonded to 1 Ta; 2 H bonded to 2 Ta. Broken bonds of the surface's own: 4."}, {"r²SCAN+rVV10_energy_above_this_one_eV_a_cell": 1.23, "added_atoms": "8 H bonded to 2 Ta, with at least one of those over 0.6 Å above it. Broken bonds of the surface's own: 16."}]}, "structure": {"about": "Relaxed in r²SCAN+rVV10, in Cartesian Å, and without its 32 deepest atoms.", "cell": [[8.774, 0.0, 0.0], [0.0, 8.774, 0.0], [0.0, 0.0, 26.0]], "added": ["H 1.92 3.01 11.21", "H 1.83 1.37 11.10", "H 4.39 4.07 10.45", "H 0.07 0.00 10.43", "H 6.52 6.62 10.42", "H 4.40 0.26 10.42", "H 6.26 2.19 10.41", "H 4.55 2.14 8.38"], "others": ["N 2.30 2.20 10.74", "Ta 4.37 2.17 10.22", "N 8.76 6.56 8.90", "N 6.65 4.45 8.72", "N 4.35 6.56 8.67", "N 2.17 8.73 8.66", "N 2.16 4.44 8.65", "Ta 6.63 6.58 8.65", "N 8.75 2.21 8.65", "Ta 0.04 8.66 8.63", "N 6.64 8.75 8.57", "Ta 2.12 2.22 8.54", "Ta 4.42 4.38 8.54", "Ta 4.37 8.75 8.52", "Ta 6.63 2.24 8.49", "Ta 8.76 4.50 8.45", "Ta 2.08 6.57 8.44", "Ta 8.76 6.65 6.60", "Ta 6.41 4.22 6.54", "Ta 2.27 0.17 6.49", "Ta 4.51 6.68 6.47", "Ta 2.21 4.19 6.46", "Ta 6.41 8.70 6.45", "Ta 0.13 2.19 6.44", "N 8.71 4.42 6.40", "N 2.23 6.57 6.40", "N 8.72 0.01 6.35", "N 4.34 4.44 6.35", "N 4.33 0.11 6.35", "N 2.40 2.18 6.35", "N 6.66 2.12 6.34", "N 6.66 6.45 6.32"]}, "notes_on_the_results": {"doubts": ["In r²SCAN+rVV10 the work function of the slab's held back has moved by -0.22 eV (6%), so the slab is thin for this layer."]}, "run_times": ["r²SCAN+rVV10 relaxation of the starting surface in our DFT code, with other functionals' single points (64 atoms): 1,971 s on 16 vCPUs (AMD EPYC).", "r²SCAN+rVV10 relaxations of a gas in our DFT code, with other functionals' single points, 5 runs (1 to 4 atoms): 29 to 2,436 s each on 8 vCPUs (AMD EPYC).", "relaxations with the treatment undone, on the learned potential PET-MAD-S (1.6): 17 s on 32 vCPUs (Intel Xeon 6975P-C).", "r²SCAN+rVV10 relaxations of the surfaces that products leave behind, in our DFT code, with other functionals' single points, 2 runs (63 to 68 atoms): 1,240 to 5,304 s each on 32 vCPUs (AMD EPYC).", "basin hopping on the learned potentials PET-MAD-XS and PET-MAD-S (1.6), 4 runs (72 atoms): 1,159 to 1,611 s each on 16 vCPUs (AMD EPYC, Intel Xeon).", "random changes to structures, with no calculation: 5 s on 4 vCPUs (AMD EPYC).", "relaxations with a learned potential, and not DFT, 2 runs (72 atoms): 2 to 29 s each on one shared H100.", "r²SCAN+rVV10 relaxations of a coverage's candidates in our DFT code, with other functionals' single points, 2 runs (72 atoms): 2,469 to 2,885 s each on 32 vCPUs (AMD EPYC).", "a look for atoms to remove, on the learned potential PET-MAD-S (1.6): 32 s on 32 vCPUs (AMD EPYC 9755)."]}